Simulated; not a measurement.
{"formula": "Ba2ThMg2Bi4", "space_group": "C2/m", "property": "band gap", "method": {"name": "HSE06, without phonons or spin–orbit coupling, but for the values that name the coupling", "program": "dft", "known_error": "In our tests on 27 semiconductors to which it gave under 1 eV, HSE06 missed the measured gap by 0.2 eV on average."}, "notes": ["HSE06's band edges were sought on its k-mesh, at points where the ground state's bands lie at or near their edges, and where its own levels pointed to a narrower gap. So a place that symmetry doesn't fix is usually taken from those bands, and is only rough.", "The change that spin–orbit coupling makes to the gap is from HSE06 made self-consistent with it.", "In our tests on 16 gaps under 4 eV, HSE06 with the coupling was 0.2 eV narrower than measured on average, and it can be 1 eV narrower in an ionic crystal.", "Coordinates of k are in the reciprocal axes of the conventional cell.", "The remaining notes are on the crystal's structure and ground state.", "The ground state's two gaps alone don't show whether spin–orbit coupling has inverted the bands."], "caution": "Some of these results are doubtful; see the notes after them.", "values": {"band_gap_eV": 0.22, "gap_type": "indirect", "valence_top_at": "near k = (0, 0.17, 0)", "conduction_bottom_at": "zone-boundary point k = (1, 0, 0)", "least_direct_gap_eV": 0.39, "least_direct_gap_at": "zone-boundary point k = (1, 0, 0)", "band_gap_with_spin_orbit_eV": 0.0}, "structure": {"cell": {"a": 17.03, "b": 4.68, "c": 8.415, "beta": 109.92}, "sites": [["Ba", "4i", 0.1303, 0, 0.5684], ["Th", "2a", 0, 0, 0], ["Mg", "4i", 0.3225, 0, 0.0098], ["Bi", "4i", 0.2054, 0, 0.2091], ["Bi", "4i", 0.4886, 0, 0.2577]], "relaxed_in": "r²SCAN+rVV10", "starting_structure": "a calculated one from the Alexandria database"}, "ground_state": {"method": "r²SCAN+rVV10", "program": "dft", "energy_above_hull_meV_per_atom": 13, "band_gap_eV": 0.21, "band_gap_with_spin_orbit_eV": 0.05, "magnetic_order": "none"}, "notes_on_the_results": {"notes": ["With the coupling, any gap is under 0.05 eV."]}, "run_times": {"this_property": ["HSE06 single point with band energies, 6 runs (9 atoms): from 17 s (16 k-points, bands at 4 k-points) to 38 s (72 k-points, bands at 5 k-points) on 16 vCPUs, summing to 2.4 min.", "HSE06+SOC single point with band energies (9 atoms, 30 k-points, bands at 2 k-points): 69 s on 32 vCPUs (AMD EPYC).", "Together these used 75 vCPU-minutes."]}}